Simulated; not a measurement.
{"formula": "Ir4Ga3Al", "space_group": "P4/mmm", "property": "optical response and colour of a metal", "method": {"name": "r²SCAN", "program": "dft", "known_error": "In our tests on 21 metals, its reflectance near 633 nm missed the measured one by 4 percentage points in the median, but by 19 to 28 in copper, TiN and AuAl₂, and in an earlier test by 38 in VN."}, "notes": ["The spectrum is that of independent particles, without local fields or spin–orbit coupling. The free electrons' damping isn't calculated, but taken as 0.1 eV. The transitions between bands are smeared by 0.1 eV, and their lifetimes, which would smooth peaks and dips, are left out.", "A reflectance is a flat surface's at normal incidence, and the colour is that of its mirror reflection in daylight. They and ε are means over polarisations. The film is free-standing and has that mean ε, and the sunlight is AM1.5G. The sphere is far smaller than the wavelength, and a value for a range is a mean over photon energy.", "The lowest plasmon is taken as the first energy at which ε₁ rises through zero with an ε₂ under 2, or under 5 if that zero is sharp. The strongest peak of energy loss can lie far higher. Over 8 eV ε₁ often grazes zero, so the plasmon can be many eV wide, and another zero could have counted. Its energy hasn't been tested against measurement."], "values": {"unscreened_plasma_energy_of_free_electrons_eV": 4.3, "least_unscreened_plasma_energy_over_polarisations_eV": 4.11, "polarisation_of_plasmon_and_onset": "none, as they are those of the mean ε", "lowest_plasmon_eV": 20.0, "interband_onset_eV": null, "reflectance_percent": {"450 nm": 43, "550 nm": 45, "633 nm": 48, "650 nm": 49}, "permittivity_at_633_nm": {"ε1": 2.4, "ε2": 17}, "interband_ε2": {"0.5 eV": 32, "0.75 eV": 28, "1 eV": 30, "1.25 eV": 25, "1.5 eV": 21, "2 eV": 16, "3 eV": 14, "5 eV": 7.2}, "colour_CIELAB": {"L*": 73, "a*": 2, "b*": 3, "C*": 4}, "sunlight_absorbed_by_an_opaque_piece_percent": 47, "daylight_through_a_10_nm_film_percent": 30, "width_of_hyperbolic_range_eV": 0.0, "absorption_of_a_small_sphere_in_water_um2_per_um3": {"400 to 700 nm": 14, "700 to 1350 nm": 6.0}, "mean_interband_ε2_from_800_to_2500_nm": 27}, "structure": {"cell": {"a": 3.016, "c": 12.086}, "sites": [["Ir", "2g", 0, 0, 0.1261], ["Ir", "2g", 0, 0, 0.377], ["Ga", "1c", 0.5, 0.5, 0], ["Ga", "2h", 0.5, 0.5, 0.2511], ["Al", "1d", 0.5, 0.5, 0.5]], "relaxed_in": "r²SCAN", "starting_structure": "a calculated one from the Alexandria database"}, "ground_state": {"method": "r²SCAN", "program": "dft", "energy_above_hull_meV_per_atom": 11, "magnetic_order": "none"}, "notes_on_the_results": {"notes": ["The free electrons' plasma energy is 4.30 eV (4.4 across c and 4.1 along c). The mean ε₁ first rises through zero at 1.40 eV, but with an ε₂ of 24 that is too damped to count as a plasmon. The lowest zero that is sharp, or has little loss, is the plasmon at 20.00 eV.", "Up to 8 eV, the mean ε₂ of the transitions between bands has a local peak of 14 at 3.9 eV. It is already over 1 at 0.3 eV, the lowest energy that is looked at, so no onset is given. A clear window, in which it stays under 1 just above the plasmon, is looked for only where the plasmon lies under 5 eV.", "The absorption of a small sphere of it in water has no strong, clear peak between 0.5 and 5 eV, but rises to 58 μm² per μm³ by 5 eV. The sphere's plasmon needs ε₁ near −3.5 and a small ε₂.", "From 0.76 eV to 1.09 eV, ε₁ is negative for one polarisation and positive for another, and that is the widest of several such stretches. But to count as hyperbolic it has to be larger in size than ε₂ in both, and no such range is 0.05 eV wide. Within that stretch it comes nearest at 0.92 eV, where ε is −5.3 + 32i across c and 5.8 + 36i along c."]}, "run_times": {"this_property": ["r²SCAN single point with independent-particle optics (8 atoms, 588 k-points, 147-point k-mesh for the optics, 111 bands, k·p interpolation between the k-points): 1.7 min on 4 vCPUs (AMD EPYC)."]}}